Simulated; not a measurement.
{"formula": "Mg5ZnN4", "space_group": "Pmmn", "property": "Seebeck coefficient against doping and temperature", "of": {"carriers": "electrons"}, "method": {"name": "Boltzmann equation at a constant relaxation time, on r²SCAN's bands with spin–orbit coupling", "program": "The DFT code and BoltzTraP2 26.3.1", "known_error": "In our only tests with gaps over 1 eV in r²SCAN, on three oxides and TiCoSb, whose gaps reach 2.2 eV, it fell short of all 14 measured coefficients, typically by a third."}, "notes": ["BoltzTraP2 interpolated the bands from 391 k-points that symmetry leaves distinct, and misses further points near the edges by about 1 meV.", "Each mass is that of one parabolic band with as many electrons and the same conductivity or Seebeck coefficient.", "The values without an axis are for grains of all orientations side by side.", "While one sign of carrier conducts, the coefficient depends on how the relaxation time changes with energy, and not on its length. The second set of values has scattering in proportion to the density of states, which in doped crystals missed measurements by more, nearly always falling short, and sometimes had the wrong sign.", "The highest power factor is sought among the dopings of 10¹⁷ to 10²¹ per cm³ that give the coefficient the carriers' own sign, and leave the Fermi level within 0.5 eV of the gap.", "Doping only moves the Fermi level in the static crystal's bands, which is crude at 10²¹ per cm³. Phonon drag and polarons are left out, and whether the crystal can be so doped or so heated isn't calculated.", "The remaining notes are on the crystal's structure and ground state.", "The gap in r²SCAN is typically 20 to 30% too narrow, by our tests."], "caution": "Some of these results are doubtful; see the notes after them.", "values": {"net_doping_per_cm3": [1e+18, 1e+19, 1e+20, 1e+21], "seebeck_coefficient_microvolt_per_K": {"300 K": [-280, -112, -30, null], "600 K": [-371, -185, -59, null], "900 K": [-427, -236, -87, null]}, "seebeck_coefficient_with_scattering_by_density_of_states_microvolt_per_K": {"300 K": [-231, -75, -12, null], "600 K": [-317, -136, -27, null], "900 K": [-370, -181, -43, null]}, "seebeck_coefficient_by_axis_microvolt_per_K": {"a": {"300 K": [-280, -111, -30, null], "600 K": [-370, -184, -59, null], "900 K": [-426, -235, -86, null]}, "b": {"300 K": [-281, -112, -30, null], "600 K": [-372, -186, -60, null], "900 K": [-428, -236, -88, null]}, "c": {"300 K": [-281, -112, -30, null], "600 K": [-372, -186, -59, null], "900 K": [-428, -236, -87, null]}}, "conductivity_over_relaxation_time_1e18_per_ohm_m_s": {"300 K": [0.14, 1.4, 11, null], "600 K": [0.14, 1.3, 11, null], "900 K": [0.13, 1.2, 11, null]}, "conductivity_over_relaxation_time_by_axis_1e18_per_ohm_m_s": {"a": {"300 K": [0.13, 1.2, 9.7, null], "600 K": [0.12, 1.2, 9.6, null], "900 K": [0.11, 1.1, 9.3, null]}, "b": {"300 K": [0.16, 1.6, 13, null], "600 K": [0.15, 1.5, 12, null], "900 K": [0.14, 1.4, 12, null]}, "c": {"300 K": [0.14, 1.3, 11, null], "600 K": [0.13, 1.3, 10, null], "900 K": [0.12, 1.2, 10, null]}}, "undoped_seebeck_coefficient_microvolt_per_K": {"900 K": -557}, "undoped_seebeck_coefficient_with_scattering_by_density_of_states_microvolt_per_K": {"900 K": -754}, "undoped_seebeck_coefficient_by_axis_microvolt_per_K": {"a": {"900 K": -183}, "b": {"900 K": -781}, "c": {"900 K": -796}}, "undoped_conductivity_over_relaxation_time_1e18_per_ohm_m_s": {"900 K": 0.0016}, "undoped_conductivity_over_relaxation_time_by_axis_1e18_per_ohm_m_s": {"a": {"900 K": 0.0018}, "b": {"900 K": 0.0016}, "c": {"900 K": 0.0013}}, "undoped_carriers_of_each_sign_per_cm3": {"900 K": 1.1e+16}, "fermi_level_above_the_conduction_band_bottom_eV": {"300 K": [-0.01, 0.08, 0.36, null], "600 K": [-0.09, 0.05, 0.35, null], "900 K": [-0.19, 0.01, 0.33, null]}, "conductivity_mass_in_electron_masses": {"300 K": [0.2, 0.2, 0.26, null], "600 K": [0.21, 0.21, 0.26, null], "900 K": [0.22, 0.23, 0.27, null]}, "seebeck_mass_in_electron_masses": {"300 K": [0.19, 0.19, 0.22, null], "600 K": [0.19, 0.2, 0.22, null], "900 K": [0.2, 0.2, 0.22, null]}, "highest_power_factor_over_relaxation_time_1e10_W_per_m_K2_s": {"300 K": 1.7, "600 K": 4.8, "900 K": 8.7}, "doping_at_that_power_factor_per_cm3": {"300 K": 7e+18, "600 K": 2e+19, "900 K": 4e+19}, "seebeck_coefficient_at_that_power_factor_microvolt_per_K": {"300 K": -130, "600 K": -135, "900 K": -134}, "gap_of_these_bands_eV": 1.42}, "structure": {"origin_choice": 2, "cell": {"a": 6.704, "b": 7.053, "c": 5.134}, "sites": [["Mg", "2a", 0.25, 0.25, 0.2218], ["Mg", "8g", 0.0025, 0.0497, 0.7488], ["Zn", "2b", 0.25, 0.75, 0.7751], ["N", "4e", 0.25, 0.0013, 0.0022], ["N", "4f", 0.0007, 0.25, 0.4514]], "relaxed_in": "r²SCAN", "starting_structure": "a calculated one from the Alexandria database"}, "ground_state": {"method": "r²SCAN", "program": "dft", "energy_above_hull_meV_per_atom": 98, "magnetic_order": "none"}, "notes_on_the_results": {"notes": ["The bands have a gap of 1.42 eV, against a gap of 1.42 eV without spin–orbit coupling.", "Within 0.3 eV of their bottom, the conduction bands have minima at Γ (one valley).", "The undoped values hang on the gap, and the coefficient above all on the assumption that electrons and holes have the same relaxation time. At 900 K they hold only for a perfect crystal, since a real one's defects can outnumber so few carriers. At 900 K the coefficient can be tens of μV/K off, since the sums count no state over 18 kT from the Fermi level. At 300 and 600 K the gap is too wide for the sums to give them.", "A null Seebeck coefficient at one doping is where the Fermi level would lie over 0.5 eV beyond the gap, which wasn't calculated."]}, "run_times": {"this_property": ["r²SCAN+SOC single point with band energies, 5 runs (20 atoms, 48 k-points): from 9 s (bands at 4 k-points) to 51 s (bands at 126 k-points) on 16 vCPUs (AMD EPYC), summing to 2.9 min.", "BoltzTraP2, band interpolation and Boltzmann transport (20 atoms, 10 bands, 391 irreducible k-points): 11 s on 4 vCPUs (Intel Xeon).", "BoltzTraP2, band interpolation and search for valleys (20 atoms, 10 bands, 391 irreducible k-points): 9 s on 4 vCPUs (Intel Xeon).", "Together these used 48 vCPU-minutes."]}}